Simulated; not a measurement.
{"title": "Diffusion of Ni through TiB₂, by Ti vacancies", "series": ["Guests in TiB₂, on the Ti site", "Ni in conducting borides, oxides and phosphides, on a metal's site"], "method": "Plane-wave PAW DFT in our DFT code, in a neutral periodic cell of the ideal crystal, of fixed size, at 0 K, with no zero-point energy or spin–orbit coupling. The learned potential PET-OMat-S 1.0 proposed starting structures, and gives none of the values. r²SCAN relaxed them with quicker settings: a 2×2×2 k-mesh, a smearing of 0.2 eV, coarser grids, larger cores for a host's late metals, and plane waves that fade out around 390 eV. r²SCAN's energies are single points at those structures, on a 6×6×5 mesh (interpolated from a coarser one) with that cutoff at 510 eV and a search for lower electronic and magnetic states, and are extrapolated from a smearing of 0.1 eV to none. PBEsol, RPBE and optB86b-vdW gave single points on the coarse mesh, with spin only where r²SCAN has moments and with those structures stretched to each one's own lattice, and take r²SCAN's correction for the mesh. ", "search": "The potential found 13 forms and tried 90 paths between them. r²SCAN then made 13 relaxations, screened the saddles that could matter by single points, and made 3 climbing-image elastic bands, from bent starts. No saddle's vibrations were calculated. The search allows one vacancy, within 5.5 Å of the guest, and at most one host atom on a wrong site, so it leaves out clusters of vacancies. This is diffusion through the perfect lattice, while in a real film grain boundaries are often much faster.", "definitions": "The migration barrier is the highest saddle of the lowest path found on which the guest can travel without end, over the defect's lowest form. The pair has to travel as a whole, so the vacancy must also get round the guest, or leave it and come back. A binding energy is positive where the two attract. The activation energies are the highest saddle over the lone guest on its site, with and without the cost of making the vacancy, and hold at low temperature while few guests are paired. But where a vacancy costs less than the binding energy, most guests on these sites are paired in equilibrium, so the one with equilibrium vacancies counts from the pair, and equals the migration barrier. Clusters aren't allowed for. A guest that prefers another sort of site has to pay that difference too. A removed host atom goes to a reservoir at either of two limits. Each is where the host meets that pure element (hexagonal close-packed Ti; α-rhombohedral B) or, if that comes first, where the other element's vacancies cost nothing. Each method has its own limits, which are named as in r²SCAN. These are outer bounds, which ignore antisites, the host's other compounds and any that the guest would form. A relaxation volume is by how much the defect would swell the crystal at a fixed shape (which the bulk modulus also assumes), and directions are on the conventional cell's three axes.", "known_errors": "Against measurements, the main method's activation energies with equilibrium vacancies, taken at a pure element's chemical potential or midway between the two and not at these records' narrower limits, were 51% off on average (2.25 eV, and at worst 101% too high, for Mo in MoSi₂) for 10 cases in TiC, ZrC, NbC, NiAl, MoSi₂, TiSi₂, CoSi₂ and TiN, and 9 were too high. That misses our mark for the values. The other functionals erred alike. The cell's size and the search's limits explain a part. The rest, which wasn't tested, is probably that real samples are off stoichiometry, and diffuse by clusters of defects or along boundaries. So diffusion in a real film may be many decades faster. The barrier wasn't checked apart from the other terms. In tests, a final mesh 1.6 times as dense moved 9 barriers by 0.01 eV on average (0.4% of their size, and 0.03 eV at most), and 21 vacancies' formation energies by 0.03 eV on average (1.4% of their size, and 0.13 eV at most). Cells of twice the size moved 14 barriers by 0.09 eV on average (3.0% of their size, and 0.39 eV at most), and 12 vacancies' formation energies by 0.07 eV on average (2.3% of their size, and 0.29 eV at most). VASP in our DFT code's place moved 7 barriers by 0.01 eV on average (0.3% of their size, and 0.02 eV at most), and 4 vacancies' formation energies by 0.01 eV on average (0.3% of their size, and 0.02 eV at most). The search can miss a lower path or form. Of 53 routes that a test searched again, twice as hard and with other potentials, 4 ended with a saddle or a resting form over 0.1 eV lower, and 2 with one that much higher, by up to 23% of the barrier. Binding energies are less sure in proportion. The denser mesh moved 7 of them by 0.03 eV on average (9% of their size, and 0.06 eV at most), and the larger cells moved 10 by 0.04 eV (10%, and 0.14 eV at most).", "doubts": ["Some of these results are doubtful; see the notes after them."], "host": {"name": "TiB₂", "structure": "AlB₂ type", "space_group": "P6/mmm (191)", "r²SCAN lattice constants, Å": [3.025, 3.025, 3.222], "r²SCAN bulk modulus, GPa": 263, "supercell": "192 sites, at least 12.1 Å from their images", "formation energy, eV per atom": {"r²SCAN": -1.12, "PBEsol": -1.13, "RPBE": -1.04, "optB86b-vdW": -1.1}, "r²SCAN mean Bader charges, e": {"Ti": 1.54, "B": -0.77}, "r²SCAN chemical potentials, in eV from the pure elements'": {"Ti-rich": {"Ti": 0.0, "B": -1.68}, "B-rich": {"Ti": -3.36, "B": 0.0}}}, "values": {"migration barrier, eV": {"r²SCAN": 4.71, "PBEsol": 4.92, "RPBE": 4.55, "optB86b-vdW": 4.73}, "vacancy's formation energy, eV": {"against pure Ti": {"r²SCAN": 5.19, "PBEsol": 5.6, "RPBE": 4.92, "optB86b-vdW": 5.27}, "Ti-rich": {"r²SCAN": 5.19, "PBEsol": 5.6, "RPBE": 4.92, "optB86b-vdW": 5.27}, "B-rich": {"r²SCAN": 1.82, "PBEsol": 2.21, "RPBE": 1.81, "optB86b-vdW": 1.98}}, "activation energy with equilibrium vacancies, eV": {"Ti-rich": {"r²SCAN": 9.86, "PBEsol": 10.42, "RPBE": 9.38, "optB86b-vdW": 9.89}, "B-rich": {"r²SCAN": 6.49, "PBEsol": 7.03, "RPBE": 6.27, "optB86b-vdW": 6.6}}, "binding energy of the lowest pair, eV": {"r²SCAN": 0.04, "PBEsol": 0.11, "RPBE": 0.09, "optB86b-vdW": 0.1}, "activation energy at a fixed concentration of vacancies, eV": {"r²SCAN": 4.67, "PBEsol": 4.82, "RPBE": 4.46, "optB86b-vdW": 4.62}, "r²SCAN binding energy of a pair 5.24 Å apart, partly with the quicker settings, eV": -0.29, "the path's highest hop that moves the guest": {"in which": "the guest moves 2.52 Å", "its top over the lowest pair, eV": {"r²SCAN": 1.36, "PBEsol": 1.57, "RPBE": 1.38, "optB86b-vdW": 1.46}}, "directions": "That barrier is for travel within the (0 0 1) plane or any equivalent. A vacancy that goes further than 5.5 Å from the guest wasn't tried, and might open more directions at that barrier.", "migration barrier in all three dimensions (an upper bound), eV": {"r²SCAN": 8.65, "PBEsol": 8.74, "RPBE": 8.22, "optB86b-vdW": 8.54}, "agreement": "r²SCAN, PBEsol, RPBE and optB86b-vdW put the migration barrier from 4.55 to 4.92 eV, a spread of 8% of r²SCAN's value."}, "rates": {"about": "Each is log₁₀ of a rate in s⁻¹, as ν exp(−E/kT) with that functional's energy. ν is 7.3 THz, the frequency in a sine-shaped well of the limiting hop's r²SCAN height, length and mass. That leaves out the entropy and the number of equivalent hops, which can add two or more decades, and an error of 0.1 eV is 0.75 decades at 400 °C.", "one pair's passages over the highest saddle": {"100 °C": {"r²SCAN": -50.8, "PBEsol": -53.6, "RPBE": -48.6, "optB86b-vdW": -51.0}, "400 °C": {"r²SCAN": -22.4, "PBEsol": -24.0, "RPBE": -21.2, "optB86b-vdW": -22.5}, "800 °C": {"r²SCAN": -9.3, "PBEsol": -10.3, "RPBE": -8.5, "optB86b-vdW": -9.3}}}, "the lowest form, in r²SCAN": {"form": "The guest is on a site of Ti, 0.25 Å from its centre. Empty site: Ti (2.8 Å from the guest).", "guest's nearest atoms' distances, Å": {"B": [2.23, 2.23, 2.23, 2.23, 2.38, 2.38, 2.38, 2.39, 2.54, 2.54, 2.54, 2.54]}, "guest's Bader charge, e": 0.47, "guest's Bader volume, Å³": 10.0, "guest's moment, μB": 0.48, "relaxation volume, Å³": -2.8, "atoms around the guest (x y z from it, Å)": "B 1.27 -0.87 1.61; B 1.27 0.87 1.61; B 1.27 -0.87 -1.61; B 1.27 0.87 -1.61; B -0.24 -1.73 1.61; B -0.24 1.73 1.62; B -0.24 -1.73 -1.62; B -0.24 1.73 -1.62; B -1.76 -0.87 1.61; B -1.76 0.87 1.62; B -1.76 -0.87 -1.62; B -1.76 0.87 -1.62; Ti 1.27 -2.61 0.00; Ti 1.27 2.61 0.00; Ti -1.75 2.60 0.00; Ti -1.76 -2.61 0.00; Ti -0.25 0.00 3.23; Ti -0.25 0.00 -3.24; Ti -3.26 0.00 0.00"}, "the highest saddle, in r²SCAN": {"on a hop in which": "an atom of Ti moves 3.0 Å", "that atom's nearest atoms' distances, Å": {"B": [2.01, 2.01, 2.26, 2.27, 2.48, 2.48, 2.49, 2.49], "Ni": [2.55]}, "guest's nearest atoms' distances, Å": {"B": [2.1, 2.1, 2.23, 2.24, 2.24, 2.25, 2.6, 2.6, 2.61, 2.61], "Ti": [2.55, 2.63, 2.64]}, "guest's Bader charge, e": 0.15, "guest's Bader volume, Å³": 10.1, "guest's moment, μB": 0.0, "relaxation volume, Å³": 3.5, "atoms around the guest (x y z from it, Å)": "B -1.11 -0.65 1.66; B -1.11 -0.65 -1.66; B -1.07 1.10 1.63; B -1.07 1.10 -1.63; B 0.43 -1.49 1.63; B 0.43 -1.48 -1.63; Ti 2.20 1.27 0.00; B 0.48 1.96 1.64; B 0.48 1.95 -1.65; B 1.94 -0.58 1.64; B 1.94 -0.58 -1.64; Ti -2.62 0.23 0.00; Ti -1.10 -2.40 0.00; Ti -1.02 2.82 0.00; B 1.95 1.12 1.99; B 1.95 1.12 -1.99; Ti 1.94 -2.31 0.00; Ti 0.40 0.22 3.29; Ti 0.40 0.22 -3.29; B -2.61 -1.52 1.62; B -2.61 -1.52 -1.62"}, "path": {"about": "Energies here are r²SCAN's with the quicker settings, over form A, which is the lowest with the final ones. These hops can be repeated without end, and each round advances the guest by 1.51 Å along [1 1 0] on average.", "forms": {"A": {"energy, eV": 0.0, "form": "The guest is on a site of Ti, 0.25 Å from its centre. Empty site: Ti (2.8 Å from the guest)."}}, "hops": [{"from": "A", "to": "A", "in which": "an atom of Ti moves 3.0 Å", "top, eV": 4.69}, {"from": "A", "to": "A", "in which": "the guest moves 2.52 Å", "top, eV": 1.34}]}, "notes_on_the_results": {"doubts": ["In r²SCAN the guest and a vacancy on the Ti sites still repel by 0.29 eV when 5.24 Å apart. If that comes from the cell's size, that site's solution, binding and activation energies are off by up to as much.", "A host atom's hop limits the path, and atoms can take wrong sites well under its top. Cycles with two host atoms on wrong sites weren't tried, so the barrier is an upper bound."]}, "run_times": ["r²SCAN relaxation of the perfect supercell, in our DFT code (192 atoms): 76 s on 16 vCPUs (AMD EPYC).", "r²SCAN single points at the full cutoff, on the fine mesh with a search for lower electronic states, and on the coarse mesh, in our DFT code, 4 runs (191 to 192 atoms): 528 to 1,725 s each on 32 vCPUs (AMD EPYC, AMD EPYC 9755, Intel Xeon).", "single points in PBEsol, RPBE, optB86b-vdW, in our DFT code, 4 runs (191 to 192 atoms): 270 to 5,187 s each on 8 vCPUs (AMD EPYC, Intel Xeon).", "relaxations of a reference crystal or molecule in each functional, in our DFT code, 8 runs (1 to 36 atoms): 7 to 52 s each on 8 vCPUs (AMD EPYC).", "a search for forms and paths with the learned potential PET-OMat-S 1.0, which only proposes structures (191 atoms): 1,349 s on 8 vCPUs (AMD EPYC).", "a stretch of the search for the lowest path, which is many r²SCAN relaxations and elastic bands, in our DFT code, 4 runs (191 atoms): 190 to 3,322 s each on 16 vCPUs (AMD EPYC, Intel Xeon).", "r²SCAN single points at the full cutoff, on the fine mesh with a search for lower electronic states, and on the coarse mesh, in our DFT code, 4 runs (191 atoms): 589 to 1,333 s each on 16 vCPUs (AMD EPYC).", "single points in HSE06, in our DFT code (191 atoms): 184 s on one H100.", "a search for single sites' forms with the learned potential PET-OMat-S 1.0, which only proposes structures, 2 runs (191 to 192 atoms): 74 to 612 s each on 4 vCPUs (AMD EPYC).", "r²SCAN relaxations of one site, in our DFT code, 2 runs (191 to 192 atoms): 74 to 465 s each on 8 vCPUs (AMD EPYC, Intel Xeon)."]}